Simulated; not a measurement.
{"formula": "Al4B6O15", "space_group": "R3", "property": "point defect", "of": {"defect": "interstitial Al"}, "method": {"name": "r²SCAN supercell at one k-point, searched from several starting structures in PBEsol, corrected for its size, and set against HSE06's band edges", "program": "VASP 6.6.1, with our DFT code for the band edges and the permittivity, and pydefect 0.10.1 for the correction", "known_error": "This sort of defect wasn't checked systematically, but donors' levels deeper than 0.1 eV were 0.4 eV from measured ones on average, and anion vacancies' 0.6 eV; formation energies were 0.5 eV off for Schottky and Frenkel pairs, nearly all in halides, and a like calculation of neutral oxygen vacancies was 0.8 eV off."}, "notes": ["Charges from +3 to −3 were calculated, in a supercell of 100 atoms whose images lie 10.9 Å apart. There, at one mean-value k-point, away from Γ, VASP relaxed 16 defect structures with PBEsol, and then, with r²SCAN, the best at each charge that the defect held. A relaxation stops, often at its first step in the second functional, once it is predicted to gain under 4 meV more in the first or 8 meV in the second, and that gain is counted. One that runs out of steps may have up to 50 meV left. The size correction (after Kumagai and Oba) uses a static permittivity of 5.2 to 6.0 by axis.", "The remaining notes are on the crystal's structure and ground state.", "The gap in r²SCAN is typically 20 to 30% too narrow, by our tests."], "structure": {"cell": {"a": 11.44, "c": 6.48}, "sites": [["Al", "3a", 0, 0, 0], ["Al", "9b", 0.0243, 0.7675, 0.0578], ["B", "9b", 0.185, 0.0422, 0.3136], ["B", "9b", 0.1968, 0.1356, 0.6579], ["O", "9b", 0.0578, 0.155, 0.1805], ["O", "9b", 0.0702, 0.6844, 0.2594], ["O", "9b", 0.1549, 0.1176, 0.8594], ["O", "9b", 0.1622, 0.0274, 0.5254], ["O", "9b", 0.1748, 0.7979, 0.8999]], "relaxed_in": "r²SCAN", "starting_structure": "a calculated one from the Materials Project"}, "values": {"host_band_gap_eV": 7.76, "stable_charges": [3, 1, -1, -2, -3], "further_charges_may_be_stable": true, "transition_levels": [{"charges": "+3/+1", "above_valence_band_eV": 3.37, "below_conduction_band_eV": 4.39}, {"charges": "+1/-1", "above_valence_band_eV": 4.94, "below_conduction_band_eV": 2.83}, {"charges": "-1/-2", "above_valence_band_eV": 6.93, "below_conduction_band_eV": 0.83}, {"charges": "-2/-3", "above_valence_band_eV": 7.2, "below_conduction_band_eV": 0.56}], "formation_energy_with_fermi_level_at_valence_band_top_eV": {"+3": -5.98, "+2": -2.55, "+1": 0.77, "0": 5.82, "-1": 10.64, "-2": 17.57, "-3": 24.76}, "formation_energy_with_fermi_level_in_mid_gap_eV": 4.65, "growth_for_these_energies": {"favours_the_defect": "most", "chemical_potentials_from_elements_at_0_K_eV": {"Al": -2.13}, "in_equilibrium_with": ["solid B₆O from the Materials Project", "solid Al₈O₅(BO₄)(BO₃)₃"]}, "opposite_growth": {"chemical_potentials_from_elements_at_0_K_eV": {"Al": -6.81}, "in_equilibrium_with": ["O₂ gas at 1000 K and 1 bar", "solid B₂O₃ from the Materials Project"], "adds_to_formation_energy_eV": 4.69}, "unpaired_electrons": {"+3": 0, "+1": 0, "-1": 0, "-2": 1, "-3": 0}, "capture_of_a_carrier": {"charge_before": 3, "captures": "electron", "zero_phonon_line_eV": 4.33, "relaxation_energy_eV": 2.22, "mean_phonon_energy_meV": 48, "huang_rhys_factor": 46.2, "classical_barrier_to_nonradiative_capture_eV": 0.5, "emission_peak_if_radiative_eV": 2.12, "emission_width_at_300_K_eV": 0.9}}, "ground_state": {"method": "r²SCAN", "program": "our DFT code", "energy_above_hull_meV_per_atom": 0, "magnetic_order": "none"}, "notes_on_the_results": {"notes": ["Aligned by the mean electrostatic potential, HSE06's valence-band top lies 0.90 eV below r²SCAN's, and its conduction-band bottom 0.27 eV above r²SCAN's, whose gap is 6.59 eV with the supercell's settings. Unless it is said below, a deep level stays put while those edges move, so its depth changes by that edge's shift.", "The level (+3/+1) takes more than one electron at once, but there the charge +2 lies 0.06 eV higher, so near that a negative U isn't shown. The level (+1/−1) takes more than one electron at once (negative U), and there the charge 0 lies 0.12 eV higher.", "At a charge of +3, it has 5 O at 1.81 to 2.15 Å, and 2 O atoms have moved 0.7 Å towards it. At a charge of +1, it has 3 O at 1.95 to 2.12 Å and 1 B at 2.31 Å. At a charge of −1, it has 1 O at 1.80 Å and 2 B at 2.09 to 2.12 Å, and one B atom has moved 0.8 Å off its site. At a charge of −2, with one unpaired electron and 77% of the atoms' spin on two B, one Al and one O, it has 1 O at 1.91 Å and 2 B at 2.09 to 2.17 Å, and one B atom has moved 0.8 Å off its site. At a charge of −3, it has 1 O at 1.98 Å and 3 B at 2.08 to 2.18 Å, and one B atom has moved 0.8 Å off its site.", "From its element at 0 K, whatever else that would form, it costs 2.13 eV less.", "At a charge of +3 the defect can capture an electron from the conduction-band bottom, which frees 4.33 eV. The atoms then move, by 5.1 amu^½ Å in mass-weighted distance, and give 2.22 eV to phonons, so the emission peaks at 2.12 eV. Of that relaxation, 0.29 eV is the correction for the cell's size, mostly for the ions' polarisation beyond it. The motion and its forces are only those within the cell. By the forces that set off that motion, the phonons' mean energy is 48 meV, and so the Huang–Rhys factor is 46. That makes the band 0.77 eV wide at half its height in the cold, and 0.90 eV at 300 K. The two states' parabolas cross 0.50 eV up, which is the classical barrier to capture without light. Any error in HSE06's gap passes into these energies. This capture is at the level (+3/+2), 3.43 eV above the valence-band top and 4.33 eV below the conduction-band bottom. That isn't among the levels above, since the state at a charge of +2 misses being stable by 0.06 eV where it comes nearest. In that state, with one unpaired electron and 53% of the atoms' spin on one Al, it has 4 O at 1.90 to 2.08 Å. Stiff modes rule the phonons' mean energy, so the Huang–Rhys factor is a lower bound. The electron is taken from its band's edge, though by this method it first traps itself in this crystal, by 1.02 eV, which would lower the zero-phonon line by as much. In our tests in GaN, this method's emission peaks were 0.15 to 0.9 eV too low.", "O₂ is taken as no richer than at 1000 K and 1 bar, and all else is at 0 K. With the Fermi level less than 1.99 eV above the valence-band top its energy is below zero, so it would form until it had pushed the Fermi level back.", "The size correction reaches 3.4 eV, so the energy at a charge of +3, +2 and −3 is less sure. By this method, the last electron at a charge of −2 and −3 is bound hardly more deeply, if at all, than one that traps itself in the perfect crystal, which gains 1.02 eV with its self-interaction avoided. So it may belong or pass to the host, and those charges may not be stable. Each charge's spin was chosen at a k-point that splits degenerate levels, and in PBEsol unless another came close there, so a higher one may be the true one. Only its likeliest places were calculated, so a lower one may have been missed. Only the nearest neighbours are listed, so longer bonds may be left out. HSE06 often makes so wide a gap too narrow, by a few tenths of an eV or, in the widest, by over 2 eV, so levels may lie further from one edge or both than is given, and one just inside the true gap may be missed. The edges' error also passes into the formation energies of charged states, and of those with a shallow or localised carrier."]}, "run_times": {"this_property": ["Our DFT code, r²SCAN single point (25 atoms, 54 k-points): 15 s on 4 vCPUs (AMD EPYC).", "Our DFT code, HSE06 single point (25 atoms, 3×3×3 k-mesh): 25 s on 16 vCPUs (AMD EPYC).", "Our DFT code, r²SCAN single point with band energies (25 atoms, 80 k-points, bands at 4 k-points): 16 s on 4 vCPUs (AMD EPYC).", "Our DFT code, r²SCAN DFPT Γ-point phonons, permittivity and Born charges with their ground state (25 atoms, 54 k-points, further k-points of its own for the field's response): 46 s on 16 vCPUs (AMD EPYC).", "pydefect, finite-size charge corrections, 23 runs: 2 to 3 s each on 4 vCPUs, summing to 49 s.", "Its runs, timed or not, include those on the perfect crystal, and any on an element, but not those behind its hull of competing phases."]}}